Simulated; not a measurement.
{"series": "In in place of P at the dislocations of BP", "what_changes": "the dislocation", "about": "These values are gathered from the members' own records, and the series may have further members that aren't given here. A pair of members is compared in the methods that have both. The methods disagree on it if two put it in opposite orders, each by more than any stated margin, and it's otherwise too close to tell if one is within that margin. Signs are counted likewise. A percentage is null where the mean size is within the margin. Agreement between methods doesn't show that they're right.", "quantities": [{"quantity": "the binding energy at the best place found, with the Fermi level at mid-gap unless a note says otherwise, in eV (positive for attraction)", "methods_and_checks": ["Plane-wave PAW DFT, on periodic arrays of dislocations 1 to 4 nm apart. r²SCAN relaxed the structures, and the other methods are single points. This kind of calculation missed its small check against measurements. In Si, r²SCAN binds neutral O 44% and neutral B 90% more strongly than measured, and neutral Au 53% more weakly, though measurements average over sites. A weaker check of sites, mostly against images of nitride alloys, passed with 9 of 10: in eight cases in GaN, AlN and diamond (four from one experiment) r²SCAN puts the solute on the observed side of the core, as its size alone would, and in GaN it picks the dislocation that gathers more Al, but not the one that gathers more Mg. Binding energies in other hosts, and the charge levels, are unchecked."], "members": [{"member": "30° Shockley partial (B core)", "note": "Its charge is 0 at the core and −1 in the perfect crystal.", "r²SCAN": 1.42, "HSE06": 1.46, "dielectric-dependent r²SCAN hybrid": 1.41}, {"member": "30° Shockley partial (P core)", "note": "Its charge is −1 at the core and −1 in the perfect crystal. Its record lists doubts.", "r²SCAN": 1.61, "HSE06": 1.62, "dielectric-dependent r²SCAN hybrid": 1.63}], "agreement": {"margin": 0.03, "all methods": {"on_each_member's_sign": {"agree": 2, "disagree": 0}, "on_each_pair's_order": {"agree": 1, "disagree": 0}}, "HSE06 against r²SCAN": {"on_each_member's_sign": {"agree": 2, "disagree": 0}, "on_each_pair's_order": {"agree": 1, "disagree": 0}, "mean_difference": 0.025, "mean_absolute_difference_as_percent_of_the_mean_size": 1.7, "mean_absolute_difference_in_changes_between_members_as_percent_of_their_mean_size": 15.8}, "dielectric-dependent r²SCAN hybrid against r²SCAN": {"on_each_member's_sign": {"agree": 2, "disagree": 0}, "on_each_pair's_order": {"agree": 1, "disagree": 0}, "mean_difference": 0.005, "mean_absolute_difference_as_percent_of_the_mean_size": 1.0, "mean_absolute_difference_in_changes_between_members_as_percent_of_their_mean_size": 15.8}}}]}